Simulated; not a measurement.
{"material": "amorphous MgO on GaSb", "family": "amorphous insulators on silicon, germanium and other cubic channels", "design": {"channel": "GaSb", "host": "Mg", "guest": null, "share": 0.3, "nitrogen": 0}, "what": "one periodic stack of amorphous MgO and GaSb(001), with two interfaces", "formula": "Ga48Mg99O111Sb40", "method": "A stack is periodic, with two abrupt interfaces on GaSb(001), and has no native oxide, interlayer, hydrogen or fixed charge. Both of the channel's faces end in Ga. The insulator has just enough extra anions to take the electrons of the faces' cut bonds. The insulator was melted and quenched between the faces by the learned potential PET-MAD, with every mass set to 25 u, under restraints that keep the channel whole, its back bonds free of anions, the anions apart and the film unpolarised. Then r²SCAN relaxed it for up to about eight steps at one k-point, with the channel's inner planes held, and lined up the two sides by the potentials at their atoms. The insulator's edges are medians over 6 cells of the glass alone, which PET-MAD quenched and r²SCAN relaxed. They are from PBE0 with 1/ε∞ of exact exchange, in one snapshot of PET-MAD's zero-point and 300 K vibrations. The channel's edges are HSE06's at r²SCAN's lattice, with the valence edge raised as spin–orbit coupling raises r²SCAN's. The code is our DFT code, but for the channel's lattice and spin–orbit shift and the glass's ε∞, which are VASP's.", "check_against_measurements": {"summary": "This method failed its check, against internal photoemission from one group on 12 channels and photoemission from seven groups on silicon. Between channels, a change in the insulator's conduction edge over the channel's valence edge was 0.68 eV off (root mean square), where 0.5 was allowed and predicting no change gives 0.70. A change of insulator was 0.69 eV off for electrons, against 0.64, and 0.87 for holes, against 0.92. Without silica, both were about twice as far off as predicting no change. Against internal photoemission, the conduction edges of insulators other than silica lay 0.5 eV too low on silicon, on average, and 0.5 eV too high on germanium. Barriers for holes were 0.7 eV too high on average, and Al₂O₃'s and HfO₂'s on silicon 0.9 to 2.3 eV too high. Nine of the alloy channels weren't compared, SiGe among them. The channel's gap, which the barrier for electrons subtracts, is unchecked, as are the density, the permittivity and the bonds.", "properties": {}}, "caveats": ["The potential feels no long-range field, and it sets where the ions near the interface end up, and so the interface's dipole. Melting eight pairs again in r²SCAN moved their mean barriers by up to 0.7 eV, and the standard errors leave that out.", "A stack has a gap if r²SCAN gives it over 0.3 eV at its one k-point. The others are averaged in, and the mean is unsound if they are the majority.", "By our own rule, a cell is partly crystallised if its cations' strongest Bragg peak is over half a perfect crystal's. Glassy ones have 0.15 to 0.4 of it, and some lie between.", "The hybrid's gaps of these glasses can miss those of real films by about 2 eV either way. Silica's is 9.9 eV against a measured 8.9 (Afanas'ev and Stesmans, 2000)."], "this_stack": {"electron_barrier_ev": 2.28, "hole_barrier_ev": 2.864, "r2scan_gap_at_one_k_point_ev": 0.966}, "mean_of_all_stacks": {"electron_barrier_ev": 1.693, "hole_barrier_ev": 3.451, "percent_with_a_gap": 100.0}, "partly_crystallised": false, "strongest_bragg_peak_of_the_cations": 0.145, "mean_atom_of_the_channel_faces": {"bonds_to_insulator_anions": 1.938, "bonds_to_insulator_cations": 0.5, "bonds_along_the_face": 0.0, "share_with_under_four_bonds": 0.062}, "largest_force_left_ev_angstrom": 0.062, "quench_ps": 14.4, "structure_from_learned_potential": {"lattice_angstrom": [[12.272, 0.0, 0.0], [0.0, 12.272, 0.0], [0.0, 0.0, 34.971]], "sites_fractional": [["Ga", 0.0294, 0.0461, 0.4397], ["Ga", 0.2473, 0.2326, 0.4439], ["Ga", 0.0447, 0.5567, 0.444], ["Ga", 0.2475, 0.7456, 0.4372], ["Ga", 0.5374, 0.0251, 0.4432], ["Ga", 0.7368, 0.2298, 0.4336], ["Ga", 0.5325, 0.5372, 0.4398], ["Ga", 0.7376, 0.7461, 0.4412], ["Sb", 0.1334, 0.3852, 0.4027], ["Sb", 0.3869, 0.1283, 0.3976], ["Sb", 0.1264, 0.8851, 0.3974], ["Sb", 0.3802, 0.6268, 0.395], ["Sb", 0.6299, 0.3846, 0.3953], ["Sb", 0.8846, 0.1317, 0.3923], ["Sb", 0.6321, 0.8833, 0.3961], ["Sb", 0.8804, 0.6312, 0.3971], ["Ga", 0.0095, 0.2631, 0.3521], ["Ga", 0.2557, 0.0042, 0.3528], ["Ga", 0.0027, 0.7569, 0.3523], ["Ga", 0.2515, 0.4982, 0.3522], ["Ga", 0.5023, 0.2559, 0.3519], ["Ga", 0.7565, 0.0038, 0.3504], ["Ga", 0.5039, 0.7557, 0.3516], ["Ga", 0.758, 0.5046, 0.3512], ["Sb", 0.125, 0.125, 0.3071], ["Sb", 0.375, 0.375, 0.3071], ["Sb", 0.125, 0.625, 0.3071], ["Sb", 0.375, 0.875, 0.3071], ["Sb", 0.625, 0.125, 0.3071], ["Sb", 0.875, 0.375, 0.3071], ["Sb", 0.625, 0.625, 0.3071], ["Sb", 0.875, 0.875, 0.3071], ["Ga", 0.0, 0.0, 0.2632], ["Ga", 0.25, 0.25, 0.2632], ["Ga", 0.0, 0.5, 0.2632], ["Ga", 0.25, 0.75, 0.2632], ["Ga", 0.5, 0.0, 0.2632], ["Ga", 0.75, 0.25, 0.2632], ["Ga", 0.5, 0.5, 0.2632], ["Ga", 0.75, 0.75, 0.2632], ["Sb", 0.125, 0.375, 0.2193], ["Sb", 0.375, 0.125, 0.2193], ["Sb", 0.125, 0.875, 0.2193], ["Sb", 0.375, 0.625, 0.2193], ["Sb", 0.625, 0.375, 0.2193], ["Sb", 0.875, 0.125, 0.2193], ["Sb", 0.625, 0.875, 0.2193], ["Sb", 0.875, 0.625, 0.2193], ["Ga", 0.0, 0.25, 0.1755], ["Ga", 0.25, 0.0, 0.1755], ["Ga", 0.0, 0.75, 0.1755], ["Ga", 0.25, 0.5, 0.1755], ["Ga", 0.5, 0.25, 0.1755], ["Ga", 0.75, 0.0, 0.1755], ["Ga", 0.5, 0.75, 0.1755], ["Ga", 0.75, 0.5, 0.1755], ["Sb", 0.125, 0.125, 0.1316], ["Sb", 0.375, 0.375, 0.1316], ["Sb", 0.125, 0.625, 0.1316], ["Sb", 0.375, 0.875, 0.1316], ["Sb", 0.625, 0.125, 0.1316], ["Sb", 0.875, 0.375, 0.1316], ["Sb", 0.625, 0.625, 0.1316], ["Sb", 0.875, 0.875, 0.1316], ["Ga", 0.9911, 0.0041, 0.0858], ["Ga", 0.2474, 0.2567, 0.0881], ["Ga", 0.0038, 0.4936, 0.0879], ["Ga", 0.2514, 0.7496, 0.0863], ["Ga", 0.5029, 0.9952, 0.0894], ["Ga", 0.7535, 0.2495, 0.0862], ["Ga", 0.4937, 0.4987, 0.085], ["Ga", 0.7486, 0.7537, 0.0891], ["Sb", 0.1297, 0.3802, 0.0409], ["Sb", 0.3671, 0.1151, 0.0493], ["Sb", 0.1129, 0.8675, 0.0425], ["Sb", 0.3641, 0.6207, 0.039], ["Sb", 0.6133, 0.3567, 0.0394], ["Sb", 0.8691, 0.1277, 0.0386], ["Sb", 0.6253, 0.8741, 0.0442], ["Sb", 0.8677, 0.6178, 0.047], ["Ga", 0.0325, 0.2293, 0.9988], ["Ga", 0.2232, 0.0124, 0.0041], ["Ga", 0.999, 0.7218, 0.0015], ["Ga", 0.2101, 0.5312, 0.9903], ["Ga", 0.4998, 0.1987, 0.9982], ["Ga", 0.7095, 0.0214, 0.9959], ["Ga", 0.5206, 0.7236, 0.0027], ["Ga", 0.7064, 0.5285, 0.0089], ["Mg", 0.4362, 0.1376, 0.6585], ["Mg", 0.9593, 0.2053, 0.8438], ["Mg", 0.3388, 0.647, 0.6513], ["O", 0.2119, 0.3663, 0.7588], ["O", 0.2945, 0.6072, 0.776], ["O", 0.5341, 0.229, 0.524], ["O", 0.0764, 0.1989, 0.5328], ["Mg", 0.7847, 0.7342, 0.6765], ["O", 0.1486, 0.5084, 0.7108], ["O", 0.6414, 0.3975, 0.8633], ["Mg", 0.1994, 0.8358, 0.5864], ["Mg", 0.9653, 0.1024, 0.7764], ["O", 0.0075, 0.0141, 0.6782], ["Mg", 0.9828, 0.9097, 0.8018], ["Mg", 0.617, 0.5956, 0.5119], ["Mg", 0.5017, 0.3459, 0.6838], ["O", 0.7952, 0.9885, 0.9563], ["Mg", 0.5655, 0.1653, 0.9184], ["Mg", 0.1502, 0.5208, 0.7732], ["O", 0.9676, 0.0316, 0.4881], ["Mg", 0.4973, 0.5468, 0.5787], ["Mg", 0.2173, 0.276, 0.5324], ["Mg", 0.2028, 0.0227, 0.821], ["O", 0.8563, 0.9444, 0.877], ["O", 0.9546, 0.7691, 0.8265], ["Mg", 0.0123, 0.4896, 0.5401], ["O", 0.3591, 0.9017, 0.5751], ["O", 0.5957, 0.56, 0.7476], ["Mg", 0.2197, 0.5511, 0.5761], ["O", 0.5231, 0.4827, 0.488], ["Mg", 0.9357, 0.7787, 0.5879], ["O", 0.1589, 0.8971, 0.5302], ["Mg", 0.5436, 0.9005, 0.791], ["O", 0.4581, 0.1821, 0.8727], ["Mg", 0.7118, 0.2546, 0.8705], ["O", 0.479, 0.7566, 0.7983], ["Mg", 0.3076, 0.2719, 0.724], ["Mg", 0.0718, 0.2758, 0.5834], ["O", 0.6226, 0.4537, 0.6786], ["O", 0.7276, 0.1481, 0.7449], ["Mg", 0.803, 0.5813, 0.5823], ["O", 0.2724, 0.0306, 0.8722], ["O", 0.9876, 0.3054, 0.9569], ["Mg", 0.806, 0.7977, 0.8528], ["O", 0.2313, 0.2526, 0.9149], ["Mg", 0.7091, 0.2504, 0.7876], ["Mg", 0.5263, 0.2516, 0.5792], ["Mg", 0.5754, 0.1371, 0.7282], ["O", 0.7253, 0.7939, 0.9063], ["Mg", 0.0994, 0.7627, 0.8517], ["Mg", 0.8093, 0.0951, 0.9146], ["Mg", 0.577, 0.8782, 0.6778], ["O", 0.809, 0.9008, 0.6996], ["O", 0.2453, 0.6959, 0.5598], ["Mg", 0.3232, 0.5175, 0.8284], ["Mg", 0.8831, 0.9123, 0.5081], ["O", 0.3224, 0.7935, 0.4818], ["O", 0.7334, 0.2421, 0.9255], ["O", 0.0895, 0.3363, 0.6369], ["O", 0.9399, 0.3661, 0.6982], ["O", 0.646, 0.5615, 0.595], ["Mg", 0.0467, 0.4678, 0.8576], ["Mg", 0.7732, 0.5053, 0.8648], ["O", 0.9896, 0.5523, 0.7687], ["O", 0.3249, 0.279, 0.4885], ["O", 0.9481, 0.6408, 0.5575], ["Mg", 0.7399, 0.8873, 0.6012], ["O", 0.8469, 0.9862, 0.7864], ["Mg", 0.3992, 0.7459, 0.5722], ["O", 0.051, 0.9752, 0.7535], ["O", 0.9957, 0.2623, 0.7805], ["Mg", 0.8771, 0.6505, 0.5073], ["Mg", 0.417, 0.1365, 0.5041], ["O", 0.3974, 0.6181, 0.7022], ["O", 0.503, 0.6841, 0.5354], ["O", 0.3958, 0.4185, 0.8751], ["Mg", 0.0058, 0.001, 0.8792], ["O", 0.1393, 0.6638, 0.4645], ["O", 0.309, 0.9966, 0.959], ["Mg", 0.5502, 0.5944, 0.6949], ["Mg", 0.4129, 0.7512, 0.8977], ["Mg", 0.1563, 0.3086, 0.808], ["Mg", 0.6099, 0.7039, 0.6211], ["O", 0.6051, 0.6757, 0.4605], ["O", 0.8443, 0.496, 0.9187], ["Mg", 0.3174, 0.7414, 0.8097], ["Mg", 0.4798, 0.7669, 0.4878], ["O", 0.8409, 0.598, 0.6999], ["Mg", 0.605, 0.7131, 0.8327], ["Mg", 0.4781, 0.9617, 0.6073], ["O", 0.5728, 0.1997, 0.6775], ["O", 0.1532, 0.428, 0.5516], ["O", 0.8594, 0.9111, 0.5624], ["O", 0.9487, 0.7542, 0.952], ["O", 0.5929, 0.864, 0.617], ["O", 0.8347, 0.4441, 0.6151], ["Mg", 0.3406, 0.3681, 0.9232], ["Mg", 0.1059, 0.7558, 0.9311], ["O", 0.5722, 0.0754, 0.9726], ["O", 0.6632, 0.2912, 0.6037], ["Mg", 0.8083, 0.3136, 0.5792], ["Mg", 0.9653, 0.8966, 0.7128], ["O", 0.5021, 0.7868, 0.9562], ["Mg", 0.4606, 0.6243, 0.7671], ["O", 0.799, 0.1695, 0.5468], ["O", 0.1515, 0.1213, 0.4579], ["Mg", 0.4619, 0.9402, 0.9516], ["O", 0.6628, 0.8796, 0.8308], ["Mg", 0.308, 0.5054, 0.7263], ["O", 0.7957, 0.2818, 0.4792], ["O", 0.7667, 0.3773, 0.7583], ["O", 0.7614, 0.5508, 0.5226], ["Mg", 0.9134, 0.4078, 0.7825], ["Mg", 0.302, 0.0952, 0.5852], ["O", 0.3577, 0.283, 0.6595], ["Mg", 0.3208, 0.9334, 0.5186], ["Mg", 0.498, 0.3209, 0.8453], ["Mg", 0.4117, 0.1621, 0.7897], ["O", 0.0647, 0.3097, 0.8607], ["Mg", 0.6239, 0.6993, 0.9297], ["O", 0.4305, 0.0064, 0.8023], ["Mg", 0.9626, 0.254, 0.6555], ["O", 0.7535, 0.6491, 0.8363], ["Mg", 0.848, 0.8635, 0.9291], ["Mg", 0.7681, 0.0269, 0.8351], ["O", 0.629, 0.6261, 0.9817], ["O", 0.0381, 0.0523, 0.8269], ["O", 0.9022, 0.4756, 0.8343], ["Mg", 0.8994, 0.6238, 0.8093], ["Mg", 0.4061, 0.9885, 0.7293], ["Mg", 0.7285, 0.5047, 0.7249], ["Mg", 0.8337, 0.4257, 0.499], ["O", 0.4738, 0.9134, 0.8957], ["Mg", 0.5214, 0.5145, 0.8657], ["O", 0.4426, 0.971, 0.6681], ["O", 0.0781, 0.6262, 0.892], ["O", 0.0937, 0.8771, 0.895], ["Mg", 0.9061, 0.4959, 0.661], ["O", 0.7999, 0.1936, 0.8303], ["Mg", 0.0665, 0.0127, 0.6268], ["Mg", 0.2896, 0.9193, 0.6629], ["O", 0.4769, 0.5044, 0.8116], ["Mg", 0.0961, 0.7459, 0.6561], ["O", 0.4324, 0.2429, 0.9539], ["O", 0.8218, 0.7838, 0.4834], ["O", 0.6464, 0.1244, 0.4581], ["O", 0.4668, 0.9814, 0.4879], ["Mg", 0.8134, 0.2726, 0.7175], ["O", 0.4578, 0.1195, 0.6021], ["O", 0.9827, 0.1461, 0.6089], ["O", 0.5465, 0.2648, 0.794], ["O", 0.4228, 0.3886, 0.7293], ["Mg", 0.8522, 0.035, 0.6668], ["O", 0.7575, 0.0327, 0.6225], ["O", 0.2484, 0.7788, 0.6424], ["Mg", 0.2875, 0.1584, 0.9522], ["Mg", 0.8616, 0.0674, 0.5816], ["Mg", 0.533, 0.4184, 0.7689], ["O", 0.9166, 0.3623, 0.5424], ["O", 0.093, 0.6228, 0.9759], ["O", 0.7978, 0.7386, 0.6172], ["Mg", 0.8453, 0.3478, 0.9376], ["O", 0.8239, 0.1906, 0.6711], ["Mg", 0.4302, 0.0244, 0.8583], ["O", 0.2637, 0.1837, 0.8134], ["O", 0.1501, 0.1361, 0.9851], ["Mg", 0.6904, 0.1738, 0.641], ["Mg", 0.0864, 0.3414, 0.7238], ["Mg", 0.325, 0.3675, 0.6106], ["O", 0.3151, 0.6628, 0.8584], ["Mg", 0.6821, 0.1892, 0.5094], ["O", 0.1724, 0.4716, 0.8262], ["Mg", 0.7428, 0.984, 0.7439], ["Mg", 0.1616, 0.847, 0.7486], ["O", 0.439, 0.3975, 0.5706], ["O", 0.9575, 0.1412, 0.8984], ["O", 0.5775, 0.9591, 0.736], ["Mg", 0.2915, 0.1919, 0.8684], ["O", 0.2702, 0.498, 0.9446], ["O", 0.2234, 0.0497, 0.6347], ["Mg", 0.9597, 0.5963, 0.9299], ["Mg", 0.4508, 0.3644, 0.5126], ["Mg", 0.1868, 0.7473, 0.5117], ["O", 0.9615, 0.5233, 0.4861], ["Mg", 0.008, 0.61, 0.7151], ["O", 0.1859, 0.8434, 0.8067], ["O", 0.2564, 0.942, 0.718], ["O", 0.1633, 0.2071, 0.7029], ["O", 0.6257, 0.7258, 0.6778], ["O", 0.4114, 0.1459, 0.7333], ["Mg", 0.9266, 0.2134, 0.5145], ["Mg", 0.6789, 0.4366, 0.6277], ["Mg", 0.2047, 0.219, 0.6477], ["O", 0.0583, 0.7684, 0.7127], ["O", 0.2864, 0.0876, 0.5294], ["O", 0.0551, 0.8534, 0.6138], ["Mg", 0.2449, 0.9202, 0.9099], ["Mg", 0.6355, 0.9175, 0.8859], ["O", 0.0277, 0.6003, 0.6529], ["Mg", 0.0712, 0.2494, 0.9119], ["O", 0.6671, 0.0773, 0.8827], ["Mg", 0.1355, 0.4828, 0.6553], ["O", 0.2409, 0.2444, 0.5891], ["Mg", 0.1358, 0.0536, 0.7107], ["O", 0.5432, 0.6599, 0.8841], ["Mg", 0.2402, 0.6065, 0.9032], ["O", 0.2658, 0.7627, 0.9247], ["O", 0.4536, 0.6594, 0.6141], ["O", 0.269, 0.5125, 0.6266], ["Mg", 0.1266, 0.0572, 0.5135]]}, "structure_after_r2scan": {"lattice_angstrom": [[12.272, 0.0, 0.0], [0.0, 12.272, 0.0], [0.0, 0.0, 34.971]], "sites_fractional": [["Ga", 0.0239, 0.0423, 0.438], ["Ga", 0.2428, 0.2271, 0.4436], ["Ga", 0.0373, 0.5504, 0.4427], ["Ga", 0.2422, 0.742, 0.4365], ["Ga", 0.5355, 0.0221, 0.4402], ["Ga", 0.7314, 0.2279, 0.4321], ["Ga", 0.5286, 0.5383, 0.4421], ["Ga", 0.7362, 0.7382, 0.4399], ["Sb", 0.1323, 0.3824, 0.4026], ["Sb", 0.384, 0.1269, 0.3969], ["Sb", 0.1236, 0.8827, 0.3969], ["Sb", 0.3787, 0.6252, 0.3954], ["Sb", 0.6248, 0.3854, 0.3962], ["Sb", 0.8814, 0.1319, 0.3912], ["Sb", 0.6331, 0.879, 0.3951], ["Sb", 0.8787, 0.6278, 0.3956], ["Ga", 0.0092, 0.2631, 0.352], ["Ga", 0.2539, 0.0021, 0.3526], ["Ga", 0.0012, 0.7556, 0.3519], ["Ga", 0.251, 0.4973, 0.3525], ["Ga", 0.501, 0.2557, 0.352], ["Ga", 0.7552, 0.0022, 0.3501], ["Ga", 0.5025, 0.7538, 0.3518], ["Ga", 0.7551, 0.5014, 0.3514], ["Sb", 0.125, 0.125, 0.3071], ["Sb", 0.375, 0.375, 0.3071], ["Sb", 0.125, 0.625, 0.3071], ["Sb", 0.375, 0.875, 0.3071], ["Sb", 0.625, 0.125, 0.3071], ["Sb", 0.875, 0.375, 0.3071], ["Sb", 0.625, 0.625, 0.3071], ["Sb", 0.875, 0.875, 0.3071], ["Ga", 0.0, 0.0, 0.2632], ["Ga", 0.25, 0.25, 0.2632], ["Ga", 0.0, 0.5, 0.2632], ["Ga", 0.25, 0.75, 0.2632], ["Ga", 0.5, 0.0, 0.2632], ["Ga", 0.75, 0.25, 0.2632], ["Ga", 0.5, 0.5, 0.2632], ["Ga", 0.75, 0.75, 0.2632], ["Sb", 0.125, 0.375, 0.2193], ["Sb", 0.375, 0.125, 0.2193], ["Sb", 0.125, 0.875, 0.2193], ["Sb", 0.375, 0.625, 0.2193], ["Sb", 0.625, 0.375, 0.2193], ["Sb", 0.875, 0.125, 0.2193], ["Sb", 0.625, 0.875, 0.2193], ["Sb", 0.875, 0.625, 0.2193], ["Ga", 0.0, 0.25, 0.1755], ["Ga", 0.25, 0.0, 0.1755], ["Ga", 0.0, 0.75, 0.1755], ["Ga", 0.25, 0.5, 0.1755], ["Ga", 0.5, 0.25, 0.1755], ["Ga", 0.75, 0.0, 0.1755], ["Ga", 0.5, 0.75, 0.1755], ["Ga", 0.75, 0.5, 0.1755], ["Sb", 0.125, 0.125, 0.1316], ["Sb", 0.375, 0.375, 0.1316], ["Sb", 0.125, 0.625, 0.1316], ["Sb", 0.375, 0.875, 0.1316], ["Sb", 0.625, 0.125, 0.1316], ["Sb", 0.875, 0.375, 0.1316], ["Sb", 0.625, 0.625, 0.1316], ["Sb", 0.875, 0.875, 0.1316], ["Ga", 0.9905, 0.0025, 0.0852], ["Ga", 0.249, 0.2553, 0.0876], ["Ga", 0.0052, 0.4913, 0.0878], ["Ga", 0.2518, 0.7482, 0.0862], ["Ga", 0.5037, 0.9936, 0.0892], ["Ga", 0.7541, 0.2485, 0.0858], ["Ga", 0.4937, 0.4966, 0.0847], ["Ga", 0.7491, 0.7529, 0.0889], ["Sb", 0.1279, 0.3749, 0.0403], ["Sb", 0.3652, 0.1099, 0.0488], ["Sb", 0.1095, 0.8613, 0.042], ["Sb", 0.3616, 0.6158, 0.039], ["Sb", 0.6106, 0.3504, 0.0387], ["Sb", 0.8661, 0.1236, 0.0377], ["Sb", 0.6225, 0.869, 0.0436], ["Sb", 0.8659, 0.6128, 0.047], ["Ga", 0.0303, 0.2228, 0.9979], ["Ga", 0.2204, 0.0053, 0.0039], ["Ga", 0.9961, 0.7136, 0.0008], ["Ga", 0.2089, 0.5245, 0.9898], ["Ga", 0.4962, 0.1915, 0.997], ["Ga", 0.7061, 0.0144, 0.995], ["Ga", 0.5184, 0.7163, 0.0025], ["Ga", 0.7058, 0.5211, 0.0084], ["Mg", 0.4274, 0.1218, 0.658], ["Mg", 0.9558, 0.1898, 0.8426], ["Mg", 0.3317, 0.6347, 0.6502], ["O", 0.1964, 0.3499, 0.7565], ["O", 0.2929, 0.5942, 0.7755], ["O", 0.5274, 0.2168, 0.5222], ["O", 0.0685, 0.1959, 0.5303], ["Mg", 0.7768, 0.717, 0.6738], ["O", 0.1502, 0.5144, 0.7109], ["O", 0.636, 0.3836, 0.8628], ["Mg", 0.1901, 0.8202, 0.5867], ["Mg", 0.9551, 0.0841, 0.7756], ["O", 0.9953, 0.0006, 0.6773], ["Mg", 0.9774, 0.893, 0.8011], ["Mg", 0.6044, 0.6042, 0.5141], ["Mg", 0.4923, 0.3295, 0.6833], ["O", 0.7908, 0.978, 0.9556], ["Mg", 0.5631, 0.155, 0.9178], ["Mg", 0.1433, 0.5064, 0.7705], ["O", 0.9618, 0.0272, 0.486], ["Mg", 0.4834, 0.5148, 0.5865], ["Mg", 0.2095, 0.2729, 0.532], ["Mg", 0.1976, 0.0098, 0.82], ["O", 0.8523, 0.9305, 0.8761], ["O", 0.9497, 0.7528, 0.826], ["Mg", 0.0046, 0.4789, 0.5387], ["O", 0.3444, 0.8911, 0.5747], ["O", 0.5913, 0.5443, 0.7465], ["Mg", 0.2055, 0.5431, 0.5778], ["O", 0.5119, 0.4845, 0.4904], ["Mg", 0.9267, 0.7668, 0.5863], ["O", 0.1422, 0.8865, 0.5289], ["Mg", 0.537, 0.8875, 0.7904], ["O", 0.4542, 0.1694, 0.8725], ["Mg", 0.7083, 0.2411, 0.8694], ["O", 0.4748, 0.7434, 0.7985], ["Mg", 0.2973, 0.2593, 0.7228], ["Mg", 0.0668, 0.2563, 0.5837], ["O", 0.6112, 0.4383, 0.6766], ["O", 0.7209, 0.1303, 0.7431], ["Mg", 0.7938, 0.5698, 0.5807], ["O", 0.2673, 0.018, 0.871], ["O", 0.9845, 0.2963, 0.9555], ["Mg", 0.8016, 0.7841, 0.8525], ["O", 0.2269, 0.2415, 0.9141], ["Mg", 0.7025, 0.2323, 0.786], ["Mg", 0.5171, 0.2345, 0.5781], ["Mg", 0.5683, 0.1193, 0.7264], ["O", 0.7198, 0.7819, 0.9057], ["Mg", 0.095, 0.7476, 0.8511], ["Mg", 0.806, 0.0837, 0.9139], ["Mg", 0.57, 0.8625, 0.6764], ["O", 0.798, 0.8851, 0.6978], ["O", 0.2369, 0.6839, 0.5578], ["Mg", 0.3174, 0.506, 0.8275], ["Mg", 0.8829, 0.9051, 0.5069], ["O", 0.3119, 0.7917, 0.4809], ["O", 0.7298, 0.2306, 0.9246], ["O", 0.0852, 0.3196, 0.6366], ["O", 0.9351, 0.3466, 0.6975], ["O", 0.6343, 0.5454, 0.593], ["Mg", 0.042, 0.4548, 0.8564], ["Mg", 0.7667, 0.4929, 0.8651], ["O", 0.9792, 0.5355, 0.7674], ["O", 0.3187, 0.2708, 0.4881], ["O", 0.9436, 0.63, 0.5559], ["Mg", 0.7297, 0.8749, 0.5988], ["O", 0.8392, 0.9676, 0.7858], ["Mg", 0.3932, 0.7356, 0.5682], ["O", 0.0417, 0.9572, 0.7523], ["O", 0.985, 0.2443, 0.7773], ["Mg", 0.8711, 0.6449, 0.5064], ["Mg", 0.4098, 0.1236, 0.5028], ["O", 0.3948, 0.6089, 0.7001], ["O", 0.5073, 0.7177, 0.531], ["O", 0.3889, 0.4055, 0.8739], ["Mg", 0.0013, 0.987, 0.8782], ["O", 0.1331, 0.6574, 0.4619], ["O", 0.3047, 0.9877, 0.9583], ["Mg", 0.5456, 0.5807, 0.6943], ["Mg", 0.4085, 0.7397, 0.8978], ["Mg", 0.1548, 0.2982, 0.808], ["Mg", 0.5993, 0.6914, 0.6183], ["O", 0.6046, 0.6706, 0.4579], ["O", 0.837, 0.4861, 0.9194], ["Mg", 0.3121, 0.7286, 0.8088], ["Mg", 0.4771, 0.7973, 0.4852], ["O", 0.8334, 0.5805, 0.6971], ["Mg", 0.5998, 0.703, 0.8339], ["Mg", 0.4666, 0.9464, 0.6069], ["O", 0.5645, 0.184, 0.6761], ["O", 0.1468, 0.4205, 0.5508], ["O", 0.8528, 0.8999, 0.5608], ["O", 0.9448, 0.7438, 0.9514], ["O", 0.5837, 0.8512, 0.6158], ["O", 0.8265, 0.4319, 0.6134], ["Mg", 0.3366, 0.3573, 0.9227], ["Mg", 0.1024, 0.7442, 0.9308], ["O", 0.5685, 0.0681, 0.9719], ["O", 0.6546, 0.2781, 0.6018], ["Mg", 0.7998, 0.3025, 0.5777], ["Mg", 0.9542, 0.8814, 0.7116], ["O", 0.4992, 0.7772, 0.9557], ["Mg", 0.4599, 0.6095, 0.7685], ["O", 0.7934, 0.1595, 0.5451], ["O", 0.147, 0.1153, 0.4555], ["Mg", 0.457, 0.9299, 0.9512], ["O", 0.6563, 0.8669, 0.8307], ["Mg", 0.3054, 0.5005, 0.7253], ["O", 0.7867, 0.2783, 0.4779], ["O", 0.7587, 0.36, 0.7567], ["O", 0.7506, 0.5514, 0.521], ["Mg", 0.9032, 0.3921, 0.7822], ["Mg", 0.2925, 0.0782, 0.5839], ["O", 0.3467, 0.2659, 0.6593], ["Mg", 0.3015, 0.9201, 0.5194], ["Mg", 0.4921, 0.3075, 0.8442], ["Mg", 0.4056, 0.1481, 0.7879], ["O", 0.0611, 0.2958, 0.8587], ["Mg", 0.6194, 0.6871, 0.9296], ["O", 0.4234, 0.9931, 0.8014], ["Mg", 0.9583, 0.2348, 0.655], ["O", 0.7473, 0.6362, 0.8361], ["Mg", 0.8424, 0.8518, 0.9286], ["Mg", 0.7628, 0.0118, 0.8346], ["O", 0.6264, 0.6179, 0.9819], ["O", 0.0324, 0.0378, 0.8255], ["O", 0.8953, 0.4603, 0.8343], ["Mg", 0.8928, 0.6084, 0.8088], ["Mg", 0.3973, 0.9726, 0.7282], ["Mg", 0.724, 0.4894, 0.724], ["Mg", 0.8202, 0.4237, 0.498], ["O", 0.469, 0.9024, 0.8953], ["Mg", 0.516, 0.5006, 0.865], ["O", 0.4336, 0.9552, 0.6672], ["O", 0.0734, 0.6123, 0.8917], ["O", 0.09, 0.8637, 0.8939], ["Mg", 0.902, 0.4772, 0.6594], ["O", 0.796, 0.179, 0.8287], ["Mg", 0.0562, 0.9952, 0.6264], ["Mg", 0.281, 0.9026, 0.6622], ["O", 0.4724, 0.4885, 0.8108], ["Mg", 0.0876, 0.7274, 0.6554], ["O", 0.4282, 0.2351, 0.953], ["O", 0.8228, 0.7784, 0.4809], ["O", 0.6434, 0.1198, 0.4554], ["O", 0.4675, 0.9698, 0.4843], ["Mg", 0.8058, 0.2554, 0.716], ["O", 0.4479, 0.1042, 0.6011], ["O", 0.9774, 0.1301, 0.6073], ["O", 0.5403, 0.2496, 0.7928], ["O", 0.4141, 0.3762, 0.7286], ["Mg", 0.8397, 0.0203, 0.6659], ["O", 0.7486, 0.0198, 0.6206], ["O", 0.2387, 0.763, 0.6413], ["Mg", 0.284, 0.1497, 0.952], ["Mg", 0.8538, 0.0559, 0.5802], ["Mg", 0.5277, 0.4026, 0.7677], ["O", 0.9023, 0.3578, 0.5403], ["O", 0.0911, 0.6149, 0.9756], ["O", 0.7868, 0.7245, 0.6139], ["Mg", 0.8397, 0.3369, 0.9378], ["O", 0.8155, 0.1773, 0.6688], ["Mg", 0.4252, 0.0122, 0.8576], ["O", 0.2605, 0.173, 0.8128], ["O", 0.147, 0.1283, 0.9845], ["Mg", 0.6815, 0.1607, 0.6393], ["Mg", 0.0672, 0.3018, 0.7282], ["Mg", 0.31, 0.3488, 0.6103], ["O", 0.3095, 0.6517, 0.8577], ["Mg", 0.6766, 0.1801, 0.5078], ["O", 0.1664, 0.4605, 0.8242], ["Mg", 0.7349, 0.9659, 0.7433], ["Mg", 0.1522, 0.8293, 0.7475], ["O", 0.4268, 0.3753, 0.5708], ["O", 0.9543, 0.128, 0.8975], ["O", 0.5692, 0.9435, 0.735], ["Mg", 0.288, 0.1794, 0.8679], ["O", 0.2679, 0.4881, 0.9442], ["O", 0.2134, 0.0319, 0.634], ["Mg", 0.9552, 0.5845, 0.9301], ["Mg", 0.446, 0.3556, 0.5123], ["Mg", 0.1742, 0.7365, 0.5106], ["O", 0.9528, 0.5165, 0.4842], ["Mg", 0.0011, 0.5946, 0.7142], ["O", 0.1787, 0.8286, 0.8056], ["O", 0.248, 0.924, 0.7172], ["O", 0.1534, 0.1856, 0.7024], ["O", 0.6184, 0.7099, 0.6751], ["O", 0.4035, 0.1308, 0.7315], ["Mg", 0.9182, 0.211, 0.5131], ["Mg", 0.6733, 0.4221, 0.6269], ["Mg", 0.1962, 0.1986, 0.6477], ["O", 0.0468, 0.754, 0.7111], ["O", 0.2785, 0.0742, 0.5272], ["O", 0.0453, 0.8367, 0.6136], ["Mg", 0.2405, 0.9089, 0.9094], ["Mg", 0.6305, 0.9062, 0.8858], ["O", 0.0232, 0.5805, 0.6511], ["Mg", 0.0668, 0.2378, 0.9107], ["O", 0.6638, 0.0653, 0.882], ["Mg", 0.1327, 0.4656, 0.6577], ["O", 0.2306, 0.2264, 0.5877], ["Mg", 0.1261, 0.0334, 0.7098], ["O", 0.5373, 0.6459, 0.8843], ["Mg", 0.236, 0.5947, 0.9028], ["O", 0.2623, 0.7513, 0.9246], ["O", 0.4422, 0.6471, 0.6104], ["O", 0.2644, 0.4967, 0.6263], ["Mg", 0.1172, 0.0522, 0.5121]]}, "definitions": "The barrier for holes is the channel's valence edge less the insulator's, and that for electrons is the insulator's conduction edge less the channel's. By our own rule, the glass's valence edge passes over one filled level for every 20 anions, which in oxides usually puts it 0.2 to 0.7 eV under the highest, and with nitrogen can put it further. Its conduction edge passes over up to as many empty levels that are spread over fewer than ten atoms.", "run_times": ["r²SCAN and HSE06 on the channel's crystal in our DFT code (8 atoms): 64 s on 16 vCPUs (AMD EPYC).", "melt, quench and vibrations of the glass with PET-MAD, 6 runs (132 atoms): 2,167 to 2,276 s each on 4 vCPUs (AMD EPYC).", "r²SCAN relaxation of the glass in our DFT code, 6 runs (132 atoms): 111 to 925 s each on 16 vCPUs (AMD EPYC, Intel Xeon).", "levels of the glass in our DFT code, once with HSE06 and twice with dielectric-dependent PBE0, 6 runs (132 atoms): 323 to 548 s each on 16 vCPUs (AMD EPYC).", "melt and quench of the insulator on the channel with PET-MAD, 10 runs (298 atoms): 864 to 1,946 s each on 16 vCPUs (AMD EPYC, Intel Xeon).", "r²SCAN relaxation of the stack in our DFT code, 10 runs (298 atoms): 398 to 759 s each on 16 vCPUs (AMD EPYC, Intel Xeon)."]}